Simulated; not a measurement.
{"formula": "Cd2P6O17", "space_group": "P2_1/c", "property": "point defect", "of": {"defect": "C on O's site", "site": ["O", "2a", 0, 0, 0]}, "method": {"name": "DD-RSH-CAM supercell at one k-point, with the atoms held where r²SCAN left them after a search in PBEsol, and corrected for its size", "program": "VASP 6.6.1, with our DFT code for the band gap and the permittivities, and pydefect 0.10.1 for the correction", "known_error": "Four deep acceptors' levels were 0.4 to 1.2 eV deeper than measured."}, "notes": ["Each charge's spin was chosen at a k-point that splits degenerate levels, and in PBEsol unless another came close there, so a higher one may be the true one. Only the nearest neighbours are listed, so longer bonds may be left out.", "In our tests on nine oxides of Zn, Cd or main-group metals, DD-RSH-CAM's gap was always wider than the measured one, by 0.7 eV on average. So this gap may be too wide, and levels may lie nearer one edge or both than is given.", "The remaining notes are on the crystal's structure and ground state.", "The gap in r²SCAN is typically 20 to 30% too narrow, by our tests."], "caution": "Some of these results are doubtful; see the notes after them.", "values": {"host_band_gap_eV": 9.56, "stable_charges": [2, 1, 0, -1, -2], "transition_levels": [{"charges": "+2/+1", "above_valence_band_eV": 3.01, "below_conduction_band_eV": 6.55}, {"charges": "+1/0", "above_valence_band_eV": 3.26, "below_conduction_band_eV": 6.3}, {"charges": "0/-1", "above_valence_band_eV": 6.0, "below_conduction_band_eV": 3.56}, {"charges": "-1/-2", "above_valence_band_eV": 7.34, "below_conduction_band_eV": 2.22}]}, "structure": {"cell": {"a": 5.518, "b": 18.145, "c": 7.64, "beta": 111.66}, "sites": [["Cd", "4e", 0.4042, 0.0722, 0.6421], ["P", "4e", 0.0064, 0.0299, 0.1948], ["P", "4e", 0.2123, 0.6773, 0.0269], ["P", "4e", 0.2354, 0.6689, 0.4216], ["O", "2a", 0, 0, 0], ["O", "4e", 0.0115, 0.1178, 0.1578], ["O", "4e", 0.0136, 0.1275, 0.5345], ["O", "4e", 0.1019, 0.7402, 0.4605], ["O", "4e", 0.2392, 0.5117, 0.279], ["O", "4e", 0.2654, 0.0113, 0.3423], ["O", "4e", 0.3228, 0.6875, 0.2538], ["O", "4e", 0.442, 0.6651, 0.9751], ["O", "4e", 0.4503, 0.6396, 0.5841]], "relaxed_in": "r²SCAN", "starting_structure": "a measured one from the Crystallography Open Database"}, "ground_state": {"method": "r²SCAN", "program": "our DFT code", "energy_above_hull_meV_per_atom": 2, "magnetic_order": "none"}, "notes_on_the_results": {"notes": ["By its imaginary polar vibration the perfect crystal would distort at 0 K, and these numbers are for the undistorted form.", "Charges from +2 to −2 were calculated, in a supercell of 150 atoms whose images lie 10.9 Å apart. There, at one mean-value k-point, away from Γ, VASP relaxed 18 defect structures with PBEsol, and then, with r²SCAN, the best at each charge that the defect held. A relaxation stops, often at its first step in the second functional, once it is predicted to gain under 4 meV more in the first or 8 meV in the second, and that gain is counted. One that runs out of steps may have up to 50 meV left. The size correction (after Kumagai and Oba) uses a static permittivity taken as 4.6 to 8.6 by axis. In our DFT code's perturbation theory with r²SCAN a polar vibration is imaginary, at 31i cm⁻¹, so the crystal has no static permittivity of its own, and that vibration is taken as real and very soft. Of three sites it is on the one that is lowest at a charge of −2, by 1.26 and 2.13 eV in PBEsol. Its other charges were started only there, and on another site its levels may differ. Of the nine sites that O has, only three were calculated.", "VASP then ran DD-RSH-CAM on five of the defect's structures and on the perfect cell, with the atoms held. Those are the states that were stable in r²SCAN or might become so, and the hybrid hasn't tested any other charge. The valence-band top is the perfect cell's highest level, moved by r²SCAN's step from its k-point to the true top, and the gap of 9.6 eV is DD-RSH-CAM's by our DFT code. DD-RSH-CAM's share of exact exchange falls from 100% at short range to 41% at long range, which is the inverse of the crystal's electronic permittivity, and is half way between at 0.4 Å.", "As the Fermi level rises through the gap, the defect's charge goes from +2 to +1, then 0, then −1, then −2. (+2/+1) lies 3.01 eV above the valence-band top and 6.55 eV below the conduction-band bottom. (+1/0) lies 3.26 eV above the valence-band top and 6.30 eV below the conduction-band bottom. (0/−1) lies 6.00 eV above the valence-band top and 3.56 eV below the conduction-band bottom. (−1/−2) lies 7.34 eV above the valence-band top and 2.22 eV below the conduction-band bottom.", "Counting from the valence-band top, the study from r²SCAN's energies, in HSE06's gap of 6.4 eV, has (+2/+1) at 1.36 eV; (+1/0) at 1.93 eV; (0/−1) at 3.57 eV; (−1/−2) at 4.96 eV. That puts (+2/+1) 5.08 eV, (+1/0) 4.51 eV, (0/−1) 2.87 eV and (−1/−2) 1.48 eV below HSE06's conduction-band bottom.", "At a charge of −2, it has 2 P at 1.65 Å and 1 Cd at 2.30 Å, where O had 2 P at 1.57 Å, and lies 0.7 Å off the site. At a charge of −1, with one unpaired electron and 74% of the atoms' spin on one C, it has 2 P at 1.71 Å and 1 Cd at 2.40 Å, where O had 2 P at 1.57 Å, and lies 0.7 Å off the site. At a charge of 0, with two unpaired electrons and 74% of the atoms' spin on one C, it has 2 P at 1.71 Å, where O had 2 P at 1.57 Å. At a charge of +1, with one unpaired electron and 69% of the atoms' spin on one C, it has 1 O at 1.39 Å, where O had 2 P at 1.57 Å (of which 2 P are now 1.80 to 1.83 Å away), and lies 0.5 Å off the site, and 2 O atoms have moved 1.2 to 1.3 Å off their sites. At a charge of +2, it has 1 O at 1.28 Å, where O had 2 P at 1.57 Å (of which 2 P are now 1.87 to 1.91 Å away), and lies 0.5 Å off the site, and one P atom has moved 1.3 Å off its site.", "At a charge of +2, DD-RSH-CAM leaves a force of 1.6 eV/Å, net of any in the perfect cell, on an atom, so that state might gain up to some tenths of an eV by relaxing."]}, "run_times": {"this_property": ["Our DFT code, r²SCAN DFPT permittivity and Born charges with their ground state (50 atoms, 16 k-points, further k-points of its own for the field's response): 37 s on 16 vCPUs (AMD EPYC).", "Our DFT code, RPA@r²SCAN dielectric matrix at one q-point with its ground state (50 atoms, 2 k-points, 2,966 empty bands, 100 eV screening cutoff): 4.0 min on 16 vCPUs (AMD EPYC).", "Our DFT code, DD-RSH-CAM single point (50 atoms, 10 k-points): 2.2 min on 32 vCPUs (Intel Xeon).", "Our DFT code, DD-RSH-CAM's screened stand-in single point with band energies (50 atoms, 10 k-points, bands at 3 k-points): 4.1 min on 32 vCPUs (Intel Xeon).", "Our DFT code, r²SCAN single point (50 atoms, 16 k-points): 8 s on 16 vCPUs (AMD EPYC).", "Our DFT code, HSE06 single point with band energies (50 atoms, 10 k-points, bands at 3 k-points): 4.5 min on 32 vCPUs (Intel Xeon).", "Our DFT code, r²SCAN single point with band energies (50 atoms, 24 k-points, bands at 4 k-points): 15 s on 16 vCPUs (AMD EPYC).", "Our DFT code, r²SCAN DFPT Γ-point phonons, permittivity and Born charges with their ground state (50 atoms, 16 k-points, further k-points of its own for the field's response): 6.1 min on 16 vCPUs (Intel Xeon).", "pydefect, finite-size charge corrections, 21 runs: 2 to 5 s each on 4 vCPUs (AMD EPYC), summing to 56 s.", "Its runs, timed or not, include those on the perfect crystal, and the semilocal search for the defect's structures."]}}